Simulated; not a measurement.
{"formula": "Sr(NO3)2", "space_group": "Pa-3", "property": "relaxed structure and ground state", "method": {"name": "LAK", "program": "VASP 6.6.1", "in_general": "The crystal is relaxed with density functional theory in VASP, a plane-wave PAW code, using LAK, a meta-GGA functional, with spin. DFT starts from a learned potential's guess (PET-MAD or PET-OMat) where that lies near the starting structure, and from the starting structure too where the guess goes far. A few collinear magnetic orders are tried wherever a moment survives, and the relaxation keeps the starting symmetry unless such an order lowers it. All this is at 0 K, for perfectly ordered crystals, without zero-point energy, spin–orbit coupling, a Hubbard U or long-range dispersion forces. VASP gives the energies, forces and stresses, and our own optimiser moves the atoms and the cell, with the stress corrected for the finite cutoff."}, "values": {"volume_Å3_per_atom": 12.92, "density_g_per_cm3": 3.02, "formation_energy_eV_per_atom": -1.185, "band_gap_eV": 4.46, "least_direct_gap_eV": 4.46, "magnetic_order": "none"}, "structure": {"cell": {"a": 7.748}, "sites": [["Sr", "4a", 0, 0, 0], ["N", "8c", 0.3436, 0.3436, 0.3436], ["O", "24d", 0.0244, 0.7267, 0.7818]], "relaxed_in": "LAK", "starting_structure": "a measured one from the Crystallography Open Database", "before_relaxation": {"space_group": "Pa-3", "cell": {"a": 7.781}, "sites": [["Sr", "4a", 0, 0, 0], ["N", "8c", 0.3451, 0.3451, 0.3451], ["O", "24d", 0.0246, 0.7262, 0.785]]}}, "measured": ["Measured at an unlisted temperature: a = 7.781 Å (Nowotny and Heger, Acta Crystallographica C, 1983; COD 9011344). The relaxed volume is 1.3% smaller. In the measured cell, the relaxed fractional coordinates put every atom within 0.03 Å of its measured place."], "notes_on_the_results": {"notes": ["Relaxed Sr(NO₃)₂: space group Pa-3, 36 atoms in the primitive cell, 12.92 Å³ per atom, 3.02 g/cm³", "Neighbours: Sr has 12 O (6 at 2.72 and 6 at 2.81 Å) [distorted SrO₁₂ cuboctahedron]. N has 3 O at 1.25 Å. O has 1 N at 1.25 Å and 2 Sr at 2.72 and 2.81 Å.", "Formation energy: −1.185 eV per atom, from fcc Sr (space group Fm-3m), N₂ molecules and O₂ molecules.", "Magnetism: no moments survive from a start with parallel spins.", "Band gap (LAK): 4.46 eV, direct, at Γ."]}, "run_times": {"this_calculation": ["The learned potential PET-MAD, first guess at the structure, which DFT may not use (36 atoms): 12 s on 4 vCPUs (Intel Xeon).", "VASP, LAK single point, 2 runs (36 atoms): 7.3 min (3×3×3 k-mesh, spin-polarised, light settings) and 8.9 min (54 k-points) on 4 vCPUs (Intel Xeon).", "The learned potential PET-OMat, finite-difference Hessian to precondition DFT's relaxation (36 atoms): 12 s on 4 vCPUs (AMD EPYC).", "VASP, LAK relaxation (36 atoms, 3×3×3 k-mesh, 3 steps): 6.4 min on 16 vCPUs (AMD EPYC).", "VASP, LAK single point with band energies (36 atoms, 3×3×3 k-mesh, bands at 24 k-points): 7.5 min on 16 vCPUs (AMD EPYC).", "Together these used 4.8 vCPU-hours."]}}